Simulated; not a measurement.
{"defect": "one of the stack's own Si–Si bonds", "passivant": "OH", "place": "1.9 Å into the Si from interface 1, Si(001) under SiO₂", "stack": "SiO₂ on Si(001) (model 2)", "series": ["the passivants of one bond (at Si5–Si120, one of the stack's own Si–Si bonds) in a stack of SiO₂ on Si(001) (model 2), by the passivant"], "model": "The clean cell has 257 atoms and is 12.2 × 12.2 Å in the plane. It repeats 18 Å of Si and 12 Å of amorphous SiO₂, with no vacuum. In the plane the Si has r²SCAN's lattice constant (a = 5.444 Å). The film is one small, fully bonded network of about 2.2 g/cm³, which stands in for the glass. The channel's atoms with one, two and three bonds to O number 5, 4 and 3 at interface 1, and 3, 4 and 5 at interface 2. The cell is one of 48 networks that were annealed by switching bonds under a model of springs, with six H atoms on chosen sorts of site. The learned potential PET-MAD relaxed the lowest, and r²SCAN chose among eight for a low energy, a clean gap, a small field in the channel and a usual density. The cell was aged until 47 anneals and pushes with PET-MAD proposed nothing that r²SCAN put 0.01 eV lower. r²SCAN then relaxed its atoms and its period. A real interface has many local structures, and this is only one.", "method": "Plane-wave PAW DFT in our DFT code, with waves that fade out about a cutoff of 510 eV and end at 561, the one k-point (¼, ¼, ¼) and 0.01 eV of Gaussian smearing. The meta-GGA r²SCAN and the screened hybrid HSE06 each relaxed all the atoms, at a fixed lattice. The learned potential PET-MAD, which knows no charge, relaxed 44 starts of the bare defect and 62 with the passivant, and proposed their forms. Rough neutral single points, and then the relaxed states' orbitals, suggested which charges could be stable with the Fermi level between about -1.6 and 2.7 eV on HSE06's scale below. No charge past ±4 was tried, nor past ±2 in a cell that differs from the clean one only by an O atom or an added H. r²SCAN relaxed the likeliest forms, and any that were built by rule, with the charge +2, +1 or 0 when bare and +1, 0 or −1 with the passivant. In each charge that the bare defect or the passivated one held, it also relaxed any new form among the lowest two that another learned potential found from those forms and 32 or more distortions. For the bare and the passivated defect that search had two rounds, whose starts and forms are counted together, repeats included. The second had more and other distortions, and handed up to twice as many forms to r²SCAN. HSE06 relaxed the lowest of them, and further starts. Each charge's lowest state was then solved again with a free spin and a search for lower electronic states. A charge counts only if it stays at the defect, and its periodic images are removed by this study's own solution of Komsa and Pasquarello's model for layered dielectrics. The single points are only of the charges that HSE06 holds. So small a cell can't show a shallow level. A layer's band edges are calculated apart, in the same functional on a k-mesh, and lined up by the potential at its inner atoms. They are the bulk material's, and lack a thin layer's confinement, though a monolayer's are those of the lone sheet. A crystal's have r²SCAN's shift from spin–orbit coupling, which nothing else has, and a glass's lie in the tails of its bands. No energy has vibrations or temperature.", "known_errors": "Against 10 measured activation energies of H₂'s reaction with dangling bonds and of the H's loss, with zero-point terms, HSE06 was 0.35 eV off on average (16% of their size). That missed our marks, but beat predicting no change between like cases. The others' mean misses were: HISS 0.36 eV (17%), r²SCAN 0.39 eV (18%). At the Si and Ge of a channel, its barriers counted from H₂ in the gas were on average 0.33 eV too low (21%), and its energies to free an H atom 0.48 eV too high (18%). Some of the measured barriers count from H₂ dissolved in the oxide, which could move that first error by 0.1 eV (6%) either way. Those are all in Si, SiGe, SiC or SiO₂, and no other material's, passivant's or step's energy was checked. r²SCAN's anharmonic X–H stretches were on average 2.6% from 12 measured ones, some of them on free surfaces. That failed our check, as it did no better between like cases than predicting no change. Against 10 measured levels of dangling bonds at Si and SiC under SiO₂, HSE06 was 0.58 eV off on average (28% of the gap). That failed our check, as it did no better between like cases than predicting no change. On Si its +1/0 levels were on average 0.31 eV too low (28%), and its 0/−1 levels 0.13 eV too high (12%). On SiC those of a C adatom over a second-layer C, which may not be the measured centre, were 2.01 eV too high (62%). Against 46 measured levels of main-group defects in bulk crystals, placed in the middle of such stacks' channels, HSE06 gave a value for 43, and was 0.13 eV off on average (7% of the gap). That missed our marks, but beat predicting no change between like cases. Against 24 measured levels of transition metals placed likewise, HSE06 was 0.18 eV off on average (13% of the gap). That passed our check. Against 9 measured levels in insulators, which are less surely assigned, HSE06 gave a value for 7, and was 0.54 eV off on average (8% of the insulator's calculated gap), mostly too low. That missed our marks, but beat predicting no change between like cases. Against 36 measured valence offsets at insulators, HSE06 was 0.73 eV off on average (36% of their size), mostly too low. That missed our marks, but beat predicting no change between like cases. HSE06's isotropic hyperfine couplings were a median of 22% from 9 measured ones. That missed our marks, but beat predicting no change between like cases. This stack's HSE06 barrier for holes from Si into amorphous SiO₂, as a mean over its interfaces, is 0.73 eV (16%) under the median of 4 laboratories' measurements. This stack's HSE06 barrier for electrons from the valence edge of Si into amorphous SiO₂, as a mean over its interfaces, is 0.51 eV (12%) under the median of 2 laboratories' measurements. A 4×4 k-mesh moved r²SCAN's formation energies of seven defects by up to 0.03 eV (about 1%) in a stack on Si that is 12 Å wide, and a Si vacancy's by 0.18 eV (about 5%) in one of 11 Å. The search for forms had one round unless the method says two, and it can miss a lower one, above all in a glass. After one round, a harder search put some charge over 0.1 eV lower in r²SCAN in 18 of 70 random defects, by 0.55 eV on average (19% of those formation energies) and up to 1.3. After two, a third round did so in 8 of 50 others, by 0.47 eV on average (23% of those formation energies) and up to 1.0. A state with fewer than two unpaired electrons had our DFT code's light search for lower electronic states, and its standard one lowered none of 180 such states. In 139 defects, VASP's r²SCAN levels on the same structures differed by 0.02 eV on average (0.8% of the first layer's HSE06 gap). In 73 cases drawn at random, a wider search from another seed found a passivated form over 0.1 eV lower in r²SCAN for 21, by up to 3.44 eV (74% of its binding energy). In 69 cases, VASP's r²SCAN binding energy on the same structures differed by 0.03 eV on average (0.5%).", "notes": ["In each charge the search preferred forms in which each group stays whole. One with other bonds can be lower.", "Bare: At a level outside the gap of Si, one of the two charges would in time give its carrier to those bands. It stays at the defect here, since this thin cell's gap is wider or its own atoms hold it.", "With the passivant: Other charges were tried only in r²SCAN, which gave none that HSE06 took up. This cell can't show a shallow level."], "conventions": "Edges, levels and orbitals count from each functional's own valence edge of Si, where that layer comes nearest to the bare defect. A built-in field makes that edge vary with depth, which moves any energy that changes the charge. A binding energy is what it takes to remove the passivant, and a reaction energy is negative where passivation gives energy off. An energy at an edge or at mid-gap has the Fermi level there in Si, and each defect in its lowest held charge. Atoms keep their numbers in the clean stack, added ones follow those, and z runs across the layers. Each near atom is at its periodic image nearest the defect, so a bond may cross the cell's edge. An IAO charge is an atom's charge in our DFT code's intrinsic atomic orbitals.", "band_edges_eV": {"HSE06": {"Si": {"valence": 0.0, "conduction": 1.13}, "amorphous SiO₂": {"valence": -3.76, "conduction": 3.71}}, "HISS": {"Si": {"valence": 0.0, "conduction": 1.41}, "amorphous SiO₂": {"valence": -4.24, "conduction": 4.3}}, "TASK": {"Si": {"valence": 0.0, "conduction": 1.0}, "amorphous SiO₂": {"valence": -3.48, "conduction": 5.02}}, "r²SCAN": {"Si": {"valence": 0.0, "conduction": 0.76}, "amorphous SiO₂": {"valence": -3.16, "conduction": 3.2}}, "G₀W₀ from HSE06, in the bulk crystal, on HSE06's scale, with no like correction to the defect's levels": {"known_error": "G₀W₀'s edges aren't shown to be better than the hybrids'. It has no vertex terms or vibrations, its gap of Si is 1.41 eV, or 26% over the 1.12 measured at room temperature, and a start from r²SCAN made seven crystals' gaps 6 to 15% narrower.", "Si": {"valence": -0.55, "conduction": 0.86}}}, "binding_energy_eV": {"against a free OH radical": {"with both in charge +1": {"HSE06": 5.67, "HISS": 5.99, "r²SCAN": 5.79}, "at the valence edge": {"HSE06": 4.33, "HISS": 4.66, "r²SCAN": 4.23}, "at mid-gap": {"HSE06": 3.77, "HISS": 3.96, "r²SCAN": 3.85}, "at the conduction edge": {"HSE06": 3.21, "HISS": 3.26, "r²SCAN": 3.47}}}, "reaction_energy_at_mid-gap_eV": {"exchanging atoms with O₂ molecules and H₂ molecules": {"HSE06": -3.38, "HISS": -3.73, "r²SCAN": -3.4}, "from H₂O, giving off 1/2 H₂": {"HSE06": -0.77, "HISS": -0.97, "r²SCAN": -0.91}}, "effect on the gap of Si": {"bare, it is neutral across the gap; with the passivant, it has the charge +1 across the gap, as a fixed charge or an ionised donor": ["HSE06", "HISS", "r²SCAN"]}, "lowest_held_charges_as_the_Fermi_level_rises_through_that_gap": {"bare": {"HSE06": ["0"], "HISS": ["0"], "TASK": ["0"], "r²SCAN": ["0"]}, "passivated": {"HSE06": ["+1"], "HISS": ["+1"], "r²SCAN": ["+1"]}}, "charge_transition_levels_eV": {"bare": {"+2/+1, which are never the lowest together in HSE06": {"HSE06": -0.16, "HISS": -0.09, "TASK": -0.33, "r²SCAN": -0.25}, "+2/0": {"HSE06": -0.75, "HISS": -0.71, "TASK": -1.04, "r²SCAN": -0.91}, "+1/0, which are never the lowest together in HSE06": {"HSE06": -1.34, "HISS": -1.33, "TASK": -1.75, "r²SCAN": -1.56}}, "passivated": "No deep level was found."}, "agreement_of_the_functionals": {"spread_of_the_binding_energy_at_mid-gap": "0.19 eV, or 5% of HSE06's binding energy", "all_give_the_reaction_with_the_elements_one_sign": true, "all_give_one_effect_on_the_gap": true}, "bare_at_mid-gap_in_HSE06": [{"charge": "0", "net_spin_moment_mu_B": 0, "atoms": [{"atom": "Si5", "bonds_angstrom": {"O226": 1.615, "O238": 1.634, "Si111": 2.421, "Si120": 2.438}, "bond_angles_degrees": [102.6, 102.8, 105.8, 113.6, 114.5, 116.0], "iao_charge": 1.03, "iao_charge_in_the_clean_stack": 1.03}, {"atom": "Si120", "bonds_angstrom": {"O256": 1.694, "Si109": 2.358, "Si107": 2.374, "Si5": 2.438}, "bond_angles_degrees": [92.4, 106.6, 107.1, 109.7, 112.1, 128.1], "iao_charge": 0.48, "iao_charge_in_the_clean_stack": 0.48}], "distances_across_the_defect_angstrom": {"Si5–Si120": 2.44}, "largest_move_of_a_host_atom_angstrom": {"within 5 Å": 0.01, "beyond": 0.0}, "included_correction_for_periodic_images_eV": 0.0}], "passivated_in_HSE06": [{"charge": "+1", "net_spin_moment_mu_B": 0, "atoms": [{"atom": "O258", "bonds_angstrom": {"H259": 1.019, "Si120": 1.743, "Si5": 1.764}, "bond_angles_degrees": [110.8, 113.0, 134.6], "iao_charge": -0.76}, {"atom": "H259", "bonds_angstrom": {"O258": 1.019}, "iao_charge": 0.4}, {"atom": "Si5", "bonds_angstrom": {"O238": 1.6, "O226": 1.603, "O258": 1.764, "Si111": 2.351}, "bond_angles_degrees": [94.6, 104.0, 108.5, 110.5, 112.2, 125.3], "iao_charge": 1.4, "iao_charge_in_the_clean_stack": 1.03}, {"atom": "Si120", "bonds_angstrom": {"O256": 1.65, "O258": 1.743, "Si109": 2.342, "Si107": 2.354}, "bond_angles_degrees": [99.1, 100.4, 109.6, 111.8, 115.4, 117.8], "iao_charge": 0.96, "iao_charge_in_the_clean_stack": 0.48}], "distances_across_the_defect_angstrom": {"Si5–Si120": 3.24}, "new_bonds_angstrom": {"Si5–O258": 1.76, "Si120–O258": 1.74, "O258–H259": 1.02}, "broken_bonds_angstrom": {"Si5–Si120": 3.24}, "largest_move_of_a_host_atom_angstrom": {"within 5 Å": 0.47, "beyond": 0.11}, "included_correction_for_periodic_images_eV": 0.09, "near_atoms_angstrom": {"O258": [-0.05, -0.08, 0.07], "H259": [-0.59, 0.08, 0.92], "Si120": [-1.03, -0.13, -1.37], "Si5": [1.67, 0.12, 0.39], "O226": [1.46, 0.94, 1.75], "O215": [-1.13, 0.64, 2.26], "O256": [-2.47, -0.56, -0.69], "O238": [2.17, -1.35, 0.75], "Si153": [0.24, 1.5, 2.64], "Si109": [0.06, -1.81, -2.57], "Si107": [-1.13, 2.02, -2.34], "Si111": [3.21, 1.18, -1.05], "O211": [-0.14, 2.97, 2.17], "Si133": [-2.73, 1.23, 2.34], "Si119": [0.77, -3.56, -1.16], "Si128": [2.66, -2.75, -0.01], "Si115": [-3.99, -1.04, -1.28], "O225": [0.81, 1.51, 4.12], "O234": [-3.78, 0.0, 2.57], "Si102": [3.75, -0.48, -2.63], "Si98": [-1.73, -2.39, -3.93], "Si96": [-2.9, 1.41, -3.81], "Si127": [5.22, 1.02, 0.3]}}], "hydrogen's_vibrations_in_r²SCAN": {"charge": "+1", "stretches_with_only_that_bond's_atoms_moving_per_cm": [{"bond": "O258–H259", "length_angstrom": 1.028, "with_H": {"harmonic": 2544}, "with_D": {"harmonic": 1852}}]}, "charges_tried_and_not_held_with_the_passivant": {"r²SCAN": {"0": "an electron lay in the stack's own empty states, wholly or in part", "−1": "an electron lay in the stack's own empty states, wholly or in part"}}, "run_times": ["r²SCAN relaxation in our DFT code, 15 runs (257 atoms): 52 to 332 s each on 16 vCPUs (AMD EPYC).", "search of the defect's forms with the learned potential PET-MAD, 4 runs (257 to 259 atoms): 235 to 741 s each on 16 vCPUs (AMD EPYC, Intel Xeon).", "r²SCAN single point with a search for lower states in our DFT code, 4 runs (257 atoms): 104 to 185 s each on 16 vCPUs (AMD EPYC).", "r²SCAN rough single points on the proposed forms in our DFT code, 6 runs (257 to 259 atoms): 37 to 120 s each on 16 vCPUs (AMD EPYC, AMD EPYC 9755).", "relaxations with a learned potential, and not DFT, 8 runs (257 to 259 atoms): 6 to 14 s each on one shared H100.", "HSE06 relaxation in our DFT code, 2 runs (257 atoms): 20 to 22 s each on one H200.", "HSE06 single point with a search for lower states in our DFT code, 2 runs (257 atoms): 31 to 37 s each on one H200.", "HSE06 relaxation in our DFT code, 2 runs (257 atoms): 328 to 652 s each on 16 vCPUs (AMD EPYC).", "HSE06 single point with a search for lower states in our DFT code, 2 runs (257 atoms): 447 to 534 s each on 32 vCPUs (AMD EPYC).", "HISS single point with a search for lower states in our DFT code, 3 runs (257 atoms): 46 to 57 s each on one H200.", "HISS single point with a search for lower states in our DFT code, 2 runs (257 to 259 atoms): 48 to 55 s each on one H100.", "TASK single point with a search for lower states in our DFT code, 4 runs (257 atoms): 110 to 154 s each on 16 vCPUs (AMD EPYC).", "r²SCAN relaxation in our DFT code, 6 runs (259 atoms): 11 to 18 s each on one H100.", "r²SCAN single point with a search for lower states in our DFT code (259 atoms): 12 s on one H100.", "HSE06 relaxation in our DFT code (259 atoms): 18 s on one H100.", "HSE06 single point with a search for lower states in our DFT code (259 atoms): 35 s on one H100.", "r²SCAN displacements of hydrogen in our DFT code (259 atoms): 689 s on 16 vCPUs (Intel Xeon Platinum 8488C)."]}